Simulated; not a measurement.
{"formula": "C12H8Cl2N2", "space_group": "P2_1/c", "property": "band gap under pressure", "method": {"name": "r²SCAN+rVV10, from cells of slightly less and more volume with the shape and atoms relaxed, at 0 K", "program": "dft", "known_error": "In our tests of r²SCAN on nine mostly stiff crystals without moments, the gap's dE/d ln V was on average 1.0 eV from the measured one and its dE/dP 7 meV per GPa, though a soft crystal's error per GPa can be many times that."}, "notes": ["Its molecules, chains or layers are only weakly bound to one another, so the modulus, and any slope per GPa, is rough.", "The remaining notes are on the crystal's structure and ground state.", "In a crystal of molecules, the gap in r²SCAN+rVV10 was typically 35 to 45% narrower than by G₀W₀ in our tests."], "caution": "Some of these results are doubtful; see the notes after them.", "values": {"gap_slope_with_pressure_meV_per_GPa": -47.0, "gap_slope_with_log_volume_eV": 0.55, "least_direct_gap_slope_with_log_volume_eV": 0.44, "hydrostatic_bulk_modulus_GPa": 11.6}, "structure": {"cell": {"a": 12.653, "b": 3.739, "c": 11.494, "beta": 105.97}, "sites": [["C", "4e", 0.1176, 0.0143, 0.4456], ["C", "4e", 0.1392, 0.1417, 0.3402], ["C", "4e", 0.2018, 0.6349, 0.0387], ["C", "4e", 0.2451, 0.1211, 0.328], ["C", "4e", 0.3059, 0.6544, 0.0231], ["C", "4e", 0.3292, 0.5303, 0.9186], ["H", "4e", 0.0731, 0.2593, 0.2698], ["H", "4e", 0.1837, 0.7341, 0.1195], ["H", "4e", 0.2633, 0.2235, 0.2474], ["H", "4e", 0.4116, 0.5516, 0.9088], ["N", "4e", 0.0081, 0.0459, 0.4505], ["Cl", "4e", 0.4124, 0.6627, 0.6373]], "relaxed_in": "r²SCAN+rVV10", "starting_structure": "a measured one from the Crystallography Open Database"}, "ground_state": {"method": "r²SCAN+rVV10", "program": "dft", "energy_above_hull_meV_per_atom": 391, "band_gap_eV": 2.02, "magnetic_order": "none"}, "notes_on_the_results": {"notes": ["With 2% less and more volume (steps of 0.02 in ln V), and the shape and atoms relaxed, the pressure changes by +0.25 and −0.21 GPa, which is a bulk modulus of 11.6 GPa. Each 1% of volume changes a by 0.26%, b by 0.45% and c by 0.29%, and the angles too.", "The r²SCAN+rVV10 gap changes by −12 meV when squeezed and by +10 meV when stretched, so dE/d ln V is 0.55 eV and dE/dP is −47.0 meV per GPa.", "The least direct gap changes by −8 meV when squeezed and by +9 meV when stretched, so its dE/d ln V is 0.44 eV and its dE/dP is −37.9 meV per GPa.", "A slope of under 1 eV in the volume is within the method's error, so even its sign is unsure."]}, "run_times": {"this_property": ["r²SCAN+rVV10 relaxation in a fixed cell, 9 runs (48 atoms, 72 k-points): from 20 s (1 step) to 64 s (8 steps) on 16 vCPUs (Intel Xeon), summing to 5.5 min.", "r²SCAN+rVV10 single point with band energies, 3 runs (48 atoms, 18 k-points, bands at 54 k-points): 9 to 17 s each on 16 vCPUs, summing to 39 s.", "Together these used 99 vCPU-minutes."]}}